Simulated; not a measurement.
{"formula": "C8H9BrOS", "space_group": "P-1", "property": "band gap", "method": {"name": "HSE06, without phonons or spin–orbit coupling, but for the values that name the coupling", "program": "dft", "known_error": "In our tests on crystals of molecules or rare-gas atoms, HSE06's gap was 2 to 4.6 eV narrower than our G₀W₀'s and 3.8 narrower than one measured band gap, though 0.3 above one edge of absorption."}, "notes": ["Coordinates of k are in the reciprocal axes of the conventional cell."], "values": {"band_gap_eV": 4.28, "gap_type": "indirect", "valence_top_at": "zone-boundary point k = (0, 0, 0.5)", "conduction_bottom_at": "zone-boundary point k = (0, 0.5, 0.5)", "least_direct_gap_eV": 4.41, "least_direct_gap_at": "zone-boundary point k = (0.5, 0.5, 0.5)", "band_gap_with_spin_orbit_eV": 4.29}, "structure": {"cell": {"a": 6.374, "b": 7.519, "c": 8.589, "alpha": 82.34, "beta": 89.38, "gamma": 81.07}, "sites": [["C", "2i", 0.0061, 0.2754, 0.1578], ["C", "2i", 0.0447, 0.2544, 0.4644], ["C", "2i", 0.1046, 0.1756, 0.0538], ["C", "2i", 0.137, 0.2216, 0.3077], ["C", "2i", 0.2962, 0.0625, 0.1391], ["C", "2i", 0.3526, 0.2975, 0.2848], ["C", "2i", 0.4593, 0.1943, 0.1548], ["C", "2i", 0.4664, 0.255, 0.4426], ["H", "2i", -0.0438, 0.1478, 0.5141], ["H", "2i", 0.0619, 0.616, 0.548], ["H", "2i", 0.0736, 0.1846, 0.9292], ["H", "2i", 0.1254, 0.6141, 0.8606], ["H", "2i", 0.3607, 0.9335, 0.1004], ["H", "2i", 0.3864, 0.8818, 0.8055], ["H", "2i", 0.425, 0.6502, 0.5414], ["H", "2i", 0.4786, 0.2826, 0.0462], ["H", "2i", 0.443, 0.8817, 0.5468], ["O", "2i", 0.2212, 0.0341, 0.2984], ["S", "2i", 0.2653, 0.2661, 0.5961], ["Br", "2i", 0.2963, 0.5648, 0.2246]], "relaxed_in": "r²SCAN+rVV10", "starting_structure": "a measured one from the Crystallography Open Database"}, "ground_state": {"method": "r²SCAN+rVV10", "program": "dft", "energy_above_hull_meV_per_atom": 235, "band_gap_eV": 3.27, "magnetic_order": "none"}, "notes_on_the_results": {"notes": ["The gap with spin–orbit coupling is HSE06's, plus the 0.01 eV that the coupling adds to the gap in r²SCAN on this structure.", "The remaining notes are on the crystal's structure and ground state.", "Its volume ends 7% smaller than in the measured structure from which it began. The calculation leaves out thermal and zero-point expansion."]}, "run_times": {"this_property": ["HSE06 single point with band energies (40 atoms, 12 k-points, bands at 7 k-points): 18 s on 16 vCPUs (AMD EPYC).", "r²SCAN single point, 2 runs (40 atoms): 7 s (24 k-points) and 14 s (96 k-points) on 16 vCPUs (AMD EPYC).", "r²SCAN single point with band energies, 3 runs (40 atoms, 24 k-points): from 9 s (bands at 15 k-points) to 16 s (bands at 106 k-points) on 16 vCPUs (AMD EPYC), summing to 36 s.", "r²SCAN+SOC single point with band energies (40 atoms, 24 k-points, with a search for the band edges over many further k-points): 22 s on 16 vCPUs (AMD EPYC).", "Together these used 26 vCPU-minutes.", "Of these, the runs added for a study of the band edges with spin–orbit coupling (methods run: r²SCAN, r²SCAN+SOC) used 21 vCPU-minutes.", "A calculation may also rest on runs that weren't added for it."]}}